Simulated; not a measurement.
{"series": "Ions by the loss of X from Rh(PF3)X, in the gas", "what_changes": "the ligand X", "about": "These values are gathered from the members' own records, and the series may have further members that aren't given here. A pair of members is compared in the methods that have both. The methods disagree on it if two put it in opposite orders, each by more than any stated margin, and it's otherwise too close to tell if one is within that margin. Signs are counted likewise. A percentage is null where the mean size is within the margin. Agreement between methods doesn't show that they're right.", "quantities": [{"quantity": "the threshold at 0 K of dissociative attachment, with the electron on what is lost, in eV", "methods_and_checks": ["A threshold is the least energy that an electron has to bring for the parts at rest, with no barrier or resonance calculated, and a negative one means that the step gives out energy. Single points in PySCF, in a triple-zeta basis with diffuse functions (quadruple zeta for CCSD(T)), on ωB97X-D3(BJ) structures, with a shared spin–orbit shift and, unless the value is vertical, zero-point energy. A member may never have been made. Each ion has the lowest form that any start reached. Other isomers weren't searched for, and may lie lower. Thresholds of attachment aren't checked against measurements."], "members": [{"member": "e⁻ + RhCp(PF3) → Rh(PF3) + Cp⁻ (X = Cp)", "note": "The methods disagree on the spin of RhCp(PF3): the triplet is lower in PBE0-D3(BJ) and r²SCAN-D4, by up to 0.07 eV. The relaxed RhCp(PF3) is taken as the singlet in every method.", "ωB97M-V": 1.0, "PBE0-D3(BJ)": 1.11, "r²SCAN-D4": 1.27, "B2GP-PLYP-D3(BJ)": 1.31}, {"member": "e⁻ + RhH(PF3) → Rh(PF3) + H⁻ (X = H)", "ωB97M-V": 1.87, "PBE0-D3(BJ)": 2.08, "r²SCAN-D4": 2.2, "B2GP-PLYP-D3(BJ)": 2.21, "CCSD(T)": 2.17}, {"member": "e⁻ + RhCl(PF3) → Rh(PF3) + Cl⁻ (X = Cl)", "note": "The singlet of RhCl(PF3) lies too close to its triplet to be sure of its spin.", "ωB97M-V": -0.49, "PBE0-D3(BJ)": -0.27, "r²SCAN-D4": -0.18, "B2GP-PLYP-D3(BJ)": -0.5, "CCSD(T)": -0.39}], "agreement": {"margin": 0.05, "all methods": {"on_each_member's_sign": {"agree": 3, "disagree": 0}, "on_each_pair's_order": {"agree": 3, "disagree": 0}}, "PBE0-D3(BJ) against ωB97M-V": {"on_each_member's_sign": {"agree": 3, "disagree": 0}, "on_each_pair's_order": {"agree": 3, "disagree": 0}, "mean_difference": 0.18, "mean_absolute_difference_as_percent_of_the_mean_size": 16.1, "mean_absolute_difference_in_changes_between_members_as_percent_of_their_mean_size": 4.7}, "r²SCAN-D4 against ωB97M-V": {"on_each_member's_sign": {"agree": 3, "disagree": 0}, "on_each_pair's_order": {"agree": 3, "disagree": 0}, "mean_difference": 0.303, "mean_absolute_difference_as_percent_of_the_mean_size": 27.1, "mean_absolute_difference_in_changes_between_members_as_percent_of_their_mean_size": 2.5}, "B2GP-PLYP-D3(BJ) against ωB97M-V": {"on_each_member's_sign": {"agree": 3, "disagree": 0}, "on_each_pair's_order": {"agree": 3, "disagree": 0}, "mean_difference": 0.213, "mean_absolute_difference_as_percent_of_the_mean_size": 19.6, "mean_absolute_difference_in_changes_between_members_as_percent_of_their_mean_size": 14.8}, "CCSD(T) against ωB97M-V": {"on_each_member's_sign": {"agree": 2, "disagree": 0}, "on_each_pair's_order": {"agree": 1, "disagree": 0}, "mean_difference": 0.2, "mean_absolute_difference_as_percent_of_the_mean_size": 16.9, "mean_absolute_difference_in_changes_between_members_as_percent_of_their_mean_size": 8.5}}}, {"quantity": "the threshold at 0 K of dissociative ionisation, in eV", "methods_and_checks": ["A threshold is the least energy that an electron has to bring for the parts at rest, with no barrier or resonance calculated, and a negative one means that the step gives out energy. Single points in PySCF, in a triple-zeta basis with diffuse functions (quadruple zeta for CCSD(T)), on ωB97X-D3(BJ) structures, with a shared spin–orbit shift and, unless the value is vertical, zero-point energy. A member may never have been made. Each ion has the lowest form that any start reached. Other isomers weren't searched for, and may lie lower. The check that follows covers only the members that are marked as within it. On 16 measured thresholds of dissociative ionisation (of halomethanes, three hydrides and three carbonyls), ωB97M-V is off by a mean of 0.25 eV (2.1%), which passes the limit of 3% that was set beforehand, as do its trends."], "members": [{"member": "e⁻ + RhCp(PF3) → Rh(PF3)⁺ + Cp + 2 e⁻ (X = Cp)", "note": "The methods disagree on the spin of RhCp(PF3): the triplet is lower in PBE0-D3(BJ) and r²SCAN-D4, by up to 0.07 eV. The relaxed RhCp(PF3) is taken as the singlet in every method.", "ωB97M-V": 10.54, "PBE0-D3(BJ)": 10.56, "r²SCAN-D4": 10.73, "B2GP-PLYP-D3(BJ)": 11.08}, {"member": "e⁻ + RhH(PF3) → Rh(PF3)⁺ + H + 2 e⁻ (X = H)", "note": "ωB97M-V is 0.35 eV from CCSD(T) for this value, so the main value is unsure.", "ωB97M-V": 10.39, "PBE0-D3(BJ)": 10.38, "r²SCAN-D4": 10.65, "B2GP-PLYP-D3(BJ)": 10.66, "CCSD(T)": 10.74}, {"member": "e⁻ + RhCl(PF3) → Rh(PF3)⁺ + Cl + 2 e⁻ (X = Cl)", "note": "The singlet of RhCl(PF3) lies too close to its triplet to be sure of its spin.", "ωB97M-V": 10.86, "PBE0-D3(BJ)": 10.97, "r²SCAN-D4": 11.16, "B2GP-PLYP-D3(BJ)": 10.95, "CCSD(T)": 10.98}], "agreement": {"margin": 0.05, "all methods": {"on_each_member's_sign": {"agree": 3, "disagree": 0}, "on_each_pair's_order": {"agree": 2, "disagree": 1}}, "PBE0-D3(BJ) against ωB97M-V": {"on_each_member's_sign": {"agree": 3, "disagree": 0}, "on_each_pair's_order": {"agree": 3, "disagree": 0}, "mean_difference": 0.04, "mean_absolute_difference_as_percent_of_the_mean_size": 0.4, "mean_absolute_difference_in_changes_between_members_as_percent_of_their_mean_size": 25.5}, "r²SCAN-D4 against ωB97M-V": {"on_each_member's_sign": {"agree": 3, "disagree": 0}, "on_each_pair's_order": {"agree": 3, "disagree": 0}, "mean_difference": 0.25, "mean_absolute_difference_as_percent_of_the_mean_size": 2.4, "mean_absolute_difference_in_changes_between_members_as_percent_of_their_mean_size": 23.4}, "B2GP-PLYP-D3(BJ) against ωB97M-V": {"on_each_member's_sign": {"agree": 3, "disagree": 0}, "on_each_pair's_order": {"agree": 2, "disagree": 1}, "mean_difference": 0.3, "mean_absolute_difference_as_percent_of_the_mean_size": 2.8, "mean_absolute_difference_in_changes_between_members_as_percent_of_their_mean_size": 95.7}, "CCSD(T) against ωB97M-V": {"on_each_member's_sign": {"agree": 2, "disagree": 0}, "on_each_pair's_order": {"agree": 1, "disagree": 0}, "mean_difference": 0.235, "mean_absolute_difference_as_percent_of_the_mean_size": 2.2, "mean_absolute_difference_in_changes_between_members_as_percent_of_their_mean_size": 48.9}}}, {"quantity": "the threshold at 0 K of dissociative attachment, with the electron on what remains, in eV", "methods_and_checks": ["A threshold is the least energy that an electron has to bring for the parts at rest, with no barrier or resonance calculated, and a negative one means that the step gives out energy. Single points in PySCF, in a triple-zeta basis with diffuse functions (quadruple zeta for CCSD(T)), on ωB97X-D3(BJ) structures, with a shared spin–orbit shift and, unless the value is vertical, zero-point energy. A member may never have been made. Each ion has the lowest form that any start reached. Other isomers weren't searched for, and may lie lower. Thresholds of attachment aren't checked against measurements."], "members": [{"member": "e⁻ + RhCp(PF3) → Rh(PF3)⁻ + Cp (X = Cp)", "note": "The methods disagree on the spin of RhCp(PF3): the triplet is lower in PBE0-D3(BJ) and r²SCAN-D4, by up to 0.07 eV. The relaxed RhCp(PF3) is taken as the singlet in every method.", "ωB97M-V": 1.67, "PBE0-D3(BJ)": 1.56, "r²SCAN-D4": 1.47, "B2GP-PLYP-D3(BJ)": 1.45}, {"member": "e⁻ + RhH(PF3) → Rh(PF3)⁻ + H (X = H)", "ωB97M-V": 1.52, "PBE0-D3(BJ)": 1.38, "r²SCAN-D4": 1.4, "B2GP-PLYP-D3(BJ)": 1.03, "CCSD(T)": 1.33}, {"member": "e⁻ + RhCl(PF3) → Rh(PF3)⁻ + Cl (X = Cl)", "note": "ωB97M-V is 0.41 eV from CCSD(T) for this value, so the main value is unsure. The singlet of RhCl(PF3) lies too close to its triplet to be sure of its spin.", "ωB97M-V": 1.98, "PBE0-D3(BJ)": 1.97, "r²SCAN-D4": 1.91, "B2GP-PLYP-D3(BJ)": 1.31, "CCSD(T)": 1.58}], "agreement": {"margin": 0.05, "all methods": {"on_each_member's_sign": {"agree": 3, "disagree": 0}, "on_each_pair's_order": {"agree": 2, "disagree": 1}}, "PBE0-D3(BJ) against ωB97M-V": {"on_each_member's_sign": {"agree": 3, "disagree": 0}, "on_each_pair's_order": {"agree": 3, "disagree": 0}, "mean_difference": -0.0867, "mean_absolute_difference_as_percent_of_the_mean_size": 5.0, "mean_absolute_difference_in_changes_between_members_as_percent_of_their_mean_size": 28.3}, "r²SCAN-D4 against ωB97M-V": {"on_each_member's_sign": {"agree": 3, "disagree": 0}, "on_each_pair's_order": {"agree": 3, "disagree": 0}, "mean_difference": -0.13, "mean_absolute_difference_as_percent_of_the_mean_size": 7.5, "mean_absolute_difference_in_changes_between_members_as_percent_of_their_mean_size": 28.3}, "B2GP-PLYP-D3(BJ) against ωB97M-V": {"on_each_member's_sign": {"agree": 3, "disagree": 0}, "on_each_pair's_order": {"agree": 2, "disagree": 1}, "mean_difference": -0.46, "mean_absolute_difference_as_percent_of_the_mean_size": 26.7, "mean_absolute_difference_in_changes_between_members_as_percent_of_their_mean_size": 97.8}, "CCSD(T) against ωB97M-V": {"on_each_member's_sign": {"agree": 2, "disagree": 0}, "on_each_pair's_order": {"agree": 1, "disagree": 0}, "mean_difference": -0.295, "mean_absolute_difference_as_percent_of_the_mean_size": 16.9, "mean_absolute_difference_in_changes_between_members_as_percent_of_their_mean_size": 45.7}}}]}